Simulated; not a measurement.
{"formula": "Hf5Co4Pt", "space_group": "P4/mmm", "property": "relaxed structure and formation energy", "method": {"name": "r²SCAN", "program": "dft", "known_error": "On magnetic metals in our tests, it missed measured formation enthalpies by 0.08 eV per atom and volumes by 2% on average. Its competing phases and elements may have used any of our builds. Put on one zero, their energies agreed within 0.13 meV per atom in nine of ten, but about one magnetic run in fifty ended in another state."}, "notes": ["The values with spin–orbit coupling rest on a further run, with no atom moved and the spins started along c. All the others leave it out.", "The hull is built from a list of measured and predicted phases of these elements, in the same method. Most of those were relaxed by a learned potential and then loosely by DFT, which in a few left the potential's cell as it was.", "In our tests the cohesive energies of 22 transition metals missed by 0.4 eV per atom on average, and a compound carries its elements' errors in proportion.", "The states at the Fermi level are averaged over about 0.1 eV.", "A label such as Hf1 counts that element's sites, in the structure's order.", "The formation energy is relative to hcp Hf, ferromagnetic fcc Co (lower in r²SCAN than its usual form) and fcc Pt.", "Our list of phases has no other structure of this formula, so none was compared.", "r²SCAN puts the magnetic metals Cr, Fe and Co too low in energy beside many of their compounds, so one that has been made can seem unstable, most of all where that element is among its competing phases. In our tests, the formation energies of CoSb, Co₂P, Zr₂Co, HfCo₂, FeGe, FeSi and Cr₃Si lay about 0.1 to 0.2 eV per atom above measured ones, but those of Pt's alloys with Cr or Fe (CrPt₃, FePt, FePt₃ and Fe₃Pt) lay about as far below.", "r²SCAN can give a metal moments that are too large, or that the real one lacks, and can choose the wrong order."], "structure": {"cell": {"a": 3.198, "c": 16.056}, "sites": [["Hf", "1a", 0, 0, 0], ["Hf", "2g", 0, 0, 0.1958], ["Hf", "2g", 0, 0, 0.3923], ["Co", "2h", 0.5, 0.5, 0.0979], ["Co", "2h", 0.5, 0.5, 0.2945], ["Pt", "1d", 0.5, 0.5, 0.5]], "relaxed_in": "r²SCAN", "before_relaxation": {"source": "a guess, made by putting other elements into a known structure and scaling its cell", "space_group": "P4/mmm", "cell": {"a": 3.188, "c": 15.895}, "sites": [["Hf", "1a", 0, 0, 0], ["Hf", "2g", 0, 0, 0.2001], ["Hf", "2g", 0, 0, 0.3993], ["Co", "2h", 0.5, 0.5, 0.0996], ["Co", "2h", 0.5, 0.5, 0.299], ["Pt", "1d", 0.5, 0.5, 0.5]]}}, "values": {"formation_energy_eV_per_atom": -0.528, "energy_above_hull_meV_per_atom": 46, "cohesive_energy_eV_per_atom": 6.17, "band_gap_eV": 0.0, "states_at_fermi_level_per_eV_per_atom": 0.55, "unenhanced_sommerfeld_coefficient_mJ_per_K2_per_mol_of_atoms": 1.3, "density_g_per_cm3": 13.38, "volume_Å3_per_atom": 16.42, "magnetic_order": "antiferromagnetic", "kind_of_order_is_decided_in_this_method": true, "net_moment_μB_per_formula_unit": 0.0, "formation_energy_with_spin_orbit_eV_per_atom": -0.534, "band_gap_with_spin_orbit_eV": 0.0, "states_at_fermi_level_with_spin_orbit_per_eV_per_atom": 0.53, "dimensions_of_bonding": 3, "is_polar": false, "nearest_neighbours_Å": {"Hf–Co": 2.75, "Hf–Pt": 2.85}, "neighbours": {"Hf1": "8 Co at 2.75 Å and 6 Hf (2 at 3.14 and 4 at 3.20 Å)", "Hf2": "8 Co (4 at 2.75 and 4 at 2.76 Å) and 6 Hf (1 at 3.14, 1 at 3.15 and 4 at 3.20 Å)", "Hf3": "4 Co at 2.75 Å, 4 Pt at 2.85 Å and 6 Hf (1 at 3.15, 4 at 3.20 and 1 at 3.46 Å)", "Co1": "8 Hf at 2.75 Å and 6 Co (1 at 3.15, 1 at 3.16 and 4 at 3.20 Å)", "Co2": "8 Hf (4 at 2.75 and 4 at 2.76 Å), 5 Co (1 at 3.16 and 4 at 3.20 Å) and 1 Pt at 3.30 Å", "Pt": "8 Hf at 2.85 Å, 4 Pt at 3.20 Å and 2 Co at 3.30 Å"}, "lowest_mixture_of_other_formulas": [{"formula": "HfCo", "space_group": "Pm-3m", "share_of_atoms": 0.8, "formation_energy_eV_per_atom": -0.412, "structure_is_from": "the Materials Project"}, {"formula": "HfPt", "space_group": "Cmcm", "share_of_atoms": 0.2, "formation_energy_eV_per_atom": -1.221, "structure_is_from": "the Materials Project"}], "energy_above_that_mixture_meV_per_atom": 46}, "notes_on_the_results": {"notes": ["DFT reaches this structure both by itself and after a learned potential has taken the relaxation's first steps. No distortion of lower symmetry was looked for, except any that an order of spins or orbitals brings, so the crystal may be unstable against one."]}, "run_times": {"relaxation_and_ground_state": ["The learned potential PET-OMat, first guess at the structure, which DFT may not use (10 atoms): 14 s on 4 vCPUs (AMD EPYC).", "r²SCAN single point, 11 runs (10 atoms): from 8 s (50 k-points, spin-polarised) to 3.0 min (512 k-points, spin-polarised) on 4 vCPUs, summing to 8.7 min.", "r²SCAN single point, 22 runs (spin-polarised): from 11 s (20 atoms, 128 k-points, light settings) to 68 s (40 atoms, 64 k-points, light settings) on 16 vCPUs, summing to 9.7 min.", "r²SCAN relaxation, 4 runs (spin-polarised): from 21 s (10 atoms, 256 k-points, 6 steps) to 67 s (20 atoms, 128 k-points, 6 steps) on 16 vCPUs, summing to 2.8 min.", "r²SCAN relaxation (10 atoms, 98 k-points, spin-polarised, 5 steps): 31 s on 4 vCPUs (AMD EPYC).", "r²SCAN single point with band energies (20 atoms, 256 k-points, bands at 113 k-points, spin-polarised): 2.9 min on 16 vCPUs (Intel Xeon).", "r²SCAN single point with density of states (20 atoms, 81 k-points, 648-point k-mesh for the density of states, spin-polarised): 57 s on 16 vCPUs (Intel Xeon).", "r²SCAN+SOC single point with density of states (20 atoms, 81 k-points, 648-point k-mesh for the density of states): 2.8 min on 16 vCPUs (Intel Xeon).", "Together these used 5.8 vCPU-hours."]}}